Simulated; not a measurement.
{"formula": "Y3Si2", "space_group": "Immm", "property": "optical response and colour of a metal", "method": {"name": "r²SCAN", "program": "dft", "known_error": "In our tests on 21 metals, its reflectance near 633 nm missed the measured one by 4 percentage points in the median, but by 19 to 28 in copper, TiN and AuAl₂, and in an earlier test by 38 in VN."}, "notes": ["The spectrum is that of independent particles, without local fields or spin–orbit coupling. The free electrons' damping isn't calculated, but taken as 0.1 eV. The transitions between bands are smeared by 0.1 eV, and their lifetimes, which would smooth peaks and dips, are left out.", "A reflectance is a flat surface's at normal incidence, and the colour is that of its mirror reflection in daylight. They and ε are means over polarisations. The film is free-standing and has that mean ε, and the sunlight is AM1.5G. The sphere is far smaller than the wavelength, and a value for a range is a mean over photon energy.", "These are the figures of the magnetic order that is given, and can change much with that order. The plasma energy and colour can be far off if the moments are false.", "The lowest plasmon is taken as the first energy at which ε₁ rises through zero with an ε₂ under 2, or under 5 if that zero is sharp. The strongest peak of energy loss can lie far higher. Over 8 eV ε₁ often grazes zero, so the plasmon can be many eV wide, and another zero could have counted. Its energy hasn't been tested against measurement."], "caution": "The crystal's structure or ground state is in some doubt; see the notes after the results.", "values": {"unscreened_plasma_energy_of_free_electrons_eV": 2.51, "least_unscreened_plasma_energy_over_polarisations_eV": 1.88, "polarisation_of_plasmon_and_onset": "along b", "lowest_plasmon_eV": 14.21, "interband_onset_eV": null, "reflectance_percent": {"450 nm": 45, "550 nm": 46, "633 nm": 47, "650 nm": 47}, "permittivity_at_633_nm": {"ε1": 4.0, "ε2": 16}, "interband_ε2": {"0.5 eV": 71, "0.75 eV": 35, "1 eV": 20, "1.25 eV": 12, "1.5 eV": 12, "2 eV": 16, "3 eV": 12, "5 eV": 7.5}, "colour_CIELAB": {"L*": 73, "a*": 1, "b*": 1, "C*": 1}, "sunlight_absorbed_by_an_opaque_piece_percent": 50, "daylight_through_a_10_nm_film_percent": 30, "width_of_hyperbolic_range_eV": 0.0, "absorption_of_a_small_sphere_in_water_um2_per_um3": {"400 to 700 nm": 16, "700 to 1350 nm": 7.0}, "mean_interband_ε2_from_800_to_2500_nm": 26}, "structure": {"cell": {"a": 4.319, "b": 6.256, "c": 8.892}, "sites": [["Y", "2a", 0, 0, 0], ["Y", "4j", 0.5, 0, 0.3015], ["Si", "4h", 0, 0.1969, 0.5]], "relaxed_in": "r²SCAN", "starting_structure": "a calculated one from the Alexandria database"}, "ground_state": {"method": "r²SCAN", "program": "dft", "energy_above_hull_meV_per_atom": 110, "magnetic_order": "ferromagnetic", "kind_of_order_is_decided_in_this_method": false}, "notes_on_the_results": {"notes": ["The free electrons' plasma energy is 2.51 eV (1.9 along a, 3.0 along b and 2.6 along c). The plasmon is given for light polarised along b, where the crystal conducts best. That polarisation's ε₁ first rises through zero at 1.45 eV, but with an ε₂ of 11 that is too damped to count as a plasmon. The lowest zero that is sharp, or has little loss, is the plasmon at 14.21 eV.", "Up to 8 eV, the mean ε₂ of the transitions between bands has a local peak of 17 at 1.8 eV. For light polarised along b, the ε₂ of the transitions between bands is already over 1 at 0.3 eV, the lowest energy that is looked at, so no onset is given. A clear window, in which it stays under 1 just above the plasmon, is looked for only where the plasmon lies under 5 eV.", "Between 0.5 and 5 eV, a small sphere of it in water absorbs with its most prominent peak at 1.36 eV, where its cross-section for each volume is 9.6 μm² per μm³ and ε is −3.5 + 10i for the polarisation that absorbs most. By 5 eV that cross-section has risen further, to 61. The sphere's plasmon needs ε₁ near −3.5 and a small ε₂.", "From 2.61 eV to 4.35 eV, ε₁ is negative for one polarisation and positive for another, and that is the widest of several such stretches. But to count as hyperbolic it has to be larger in size than ε₂ in both, and no such range is 0.05 eV wide. Within that stretch it comes nearest at 4.06 eV, where ε is 3.2 + 13i along a, 0.31 + 9.0i along b and −2.0 + 8.5i along c.", "The remaining notes are on the crystal's structure and ground state.", "Another structure of this formula, one built by analogy with a form of Ce₃Si₂, in space group P4/mbm, lies 81 meV per atom below the crystal.", "The magnetic order is undecided, since the lowest states are too close to rank with confidence. DFT often gives a metal weak moments that the real one lacks, so this one's may not be real."]}, "run_times": {"this_property": ["r²SCAN single point with independent-particle optics (5 atoms, 768 k-points, 384-point k-mesh for the optics, 72 bands, k·p interpolation between the k-points, spin-polarised): 76 s on 4 vCPUs (AMD EPYC)."]}}